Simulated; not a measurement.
{"formula": "Cs2MgU2Se6", "space_group": "C2/m", "property": "Bader charges", "method": {"name": "r²SCAN+rVV10, with Bader's analysis of the density", "program": "our DFT code", "known_error": "In our tests on over 100 crystals, our DFT code's and VASP's mean charges of an element differed by 0.01 e in the median, and by about 0.3 e at most, in perchlorates, where our DFT code's match a calculation with all the electrons."}, "notes": ["A Bader charge is not an oxidation state: in a salt it's usually smaller, and in an alloy it also counts how the atoms share the space.", "Our own script averages the atoms' charges, and gives any maximum of the density on a bond between two like atoms of a non-metal or metalloid to those atoms.", "Electrons between the atoms, as in an electride, count as an atom's unless the density has a maximum there.", "The values leave out spin–orbit coupling.", "The remaining notes are on the crystal's structure and ground state.", "A partly filled 5f shell has several states in r²SCAN, and a calculation can end in one that is up to 0.1 eV per atom above the lowest, with another gap and another ranking of the magnetic orders.", "The ground state's moments on uranium are the spins alone, without the orbital moments that spin–orbit coupling brings. The real moments on uranium, and their order, may be quite different, or they may vanish.", "r²SCAN puts the filled 5f levels of uranium too high and the empty ones too low, which can close a gap, and then makes its magnetic order unreliable.", "The ground state's two gaps alone don't show whether spin–orbit coupling has inverted the bands.", "r²SCAN+rVV10 can give a metal moments that are too large, or that the real one lacks, and can choose the wrong order."], "caution": "The crystal's structure or ground state is in some doubt; see the notes after the results.", "values": {"mean_charges_e": {"Cs": 0.8, "Mg": 1.69, "U": 1.97, "Se": -1.21}, "mean_basin_volumes_Å3": {"Cs": 38.4, "Mg": 6.5, "U": 20.7, "Se": 38.0}}, "structure": {"cell": {"a": 7.128, "b": 12.305, "c": 8.808, "beta": 105.49}, "sites": [["Cs", "4g", 0, 0.1651, 0], ["Mg", "2c", 0, 0, 0.5], ["U", "4h", 0, 0.3335, 0.5], ["Se", "4i", 0.2712, 0, 0.3199], ["Se", "8j", 0.2266, 0.1661, 0.6825]], "relaxed_in": "r²SCAN+rVV10", "starting_structure": "a calculated one from the Alexandria database"}, "ground_state": {"method": "r²SCAN+rVV10", "program": "our DFT code", "energy_above_hull_meV_per_atom": 18, "magnetic_order": "ferromagnetic", "kind_of_order_is_decided_in_this_method": false}, "notes_on_the_results": {"notes": ["The basins leave out 5% of the cell, where the density is under 0.001 electrons per bohr³.", "The remaining notes are on the crystal's structure and ground state.", "The magnetic order is undecided, since the lowest states are too close to rank with confidence."]}, "run_times": {"this_property": ["Our DFT code, r²SCAN+rVV10 single point with Bader charges (11 atoms, 288 k-points, spin-polarised): 2.8 min on 16 vCPUs (Intel Xeon)."]}}